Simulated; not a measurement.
{"formula": "SrIn2O4", "space_group": "Pnma", "property": "relaxed structure and ground state", "method": {"name": "r²SCAN0", "program": "dft", "in_general": "The crystal is relaxed with density functional theory in a plane-wave PAW code, using r²SCAN0, a hybrid of r²SCAN with a quarter of exact exchange, with spin. DFT starts from a learned potential's guess (PET-MAD or PET-OMat) where that lies near the starting structure, and from the starting structure too where the guess goes far. A few collinear magnetic orders are tried wherever a moment survives, and the relaxation keeps the starting symmetry unless such an order lowers it. All this is at 0 K, for perfectly ordered crystals, without zero-point energy, spin–orbit coupling, a Hubbard U or long-range dispersion forces. Here r²SCAN relaxes each crystal first and searches its magnetic orders. r²SCAN0 then relaxes it again on a coarser k-mesh, and its energy is corrected to the usual mesh by the change that r²SCAN shows between the two. In HSE06, where we tested it, that leaves an error of about 2 meV per atom in an insulator, and up to 20 in a metal. Where both functionals give a crystal no moments and a gap of over 0.15 eV, and r²SCAN shows that the coarser mesh displaces its structure, that is corrected in the same way.", "caveats": ["Here k is in the reciprocal axes of the conventional cell. r²SCAN0 is meant for wide gaps. In our tests, those that it put under 5 eV were 0.8 eV too wide on average."]}, "structure": {"cell": {"a": 9.786, "b": 3.248, "c": 11.452}, "sites": [["Sr", "4c", 0.2442, 0.25, 0.1525], ["In", "4c", 0.0692, 0.25, 0.3885], ["In", "4c", 0.0812, 0.25, 0.8938], ["O", "4c", 0.0799, 0.25, 0.5741], ["O", "4c", 0.2934, 0.25, 0.8346], ["O", "4c", 0.3799, 0.25, 0.5207], ["O", "4c", 0.4775, 0.25, 0.2828]], "relaxed_in": "r²SCAN0", "starting_structure": "a measured one from the Crystallography Open Database", "before_relaxation": {"space_group": "Pnma", "cell": {"a": 9.809, "b": 3.265, "c": 11.449}, "sites": [["Sr", "4c", 0.2447, 0.25, 0.1528], ["In", "4c", 0.0708, 0.25, 0.3889], ["In", "4c", 0.0804, 0.25, 0.8936], ["O", "4c", 0.083, 0.25, 0.571], ["O", "4c", 0.296, 0.25, 0.827], ["O", "4c", 0.379, 0.25, 0.519], ["O", "4c", 0.477, 0.25, 0.278]]}}, "values": {"volume_Å3_per_atom": 13.0, "density_g_per_cm3": 6.96, "formation_energy_eV_per_atom": -2.244, "band_gap_eV": 4.77, "least_direct_gap_eV": 4.83, "magnetic_order": "none"}, "measured": ["Measured at an unlisted temperature: a = 9.809 Å, b = 3.265 Å and c = 11.449 Å (Zeitschrift für anorganische und allgemeine Chemie, 1973; COD 2002261). The relaxed volume is 0.7% smaller. In the measured cell, the relaxed fractional coordinates put every atom within 0.10 Å of its measured place."], "notes_on_the_results": {"notes": ["Relaxed SrIn₂O₄: space group Pnma, 28 atoms in the primitive cell, 13.00 Å³ per atom, 6.96 g/cm³", "Neighbours: Sr has 8 O at 2.53 to 2.73 Å. In1 and In2 have 6 O at 2.13 to 2.23 Å [InO₆ octahedron, angles 81 to 104°]. O1, O2 and O3 have 3 In at 2.13 to 2.23 Å and 2 Sr at 2.53 to 2.67 Å. O4 has 3 In (2 at 2.14 and 1 at 2.16 Å) and 2 Sr at 2.71 and 2.73 Å. The shortest Sr–In distance is 3.20 Å, Sr–Sr 3.25 Å and In–In 3.25 Å.", "Formation energy: −2.244 eV per atom, from fcc Sr (space group Fm-3m, ferromagnetic in the lowest state that our search found in r²SCAN0, unlike the real metal), tetragonal In (space group I4/mmm) and O₂ molecules.", "Magnetism: no moments.", "r²SCAN had relaxed the crystal to 13.29 Å³ per atom.", "Band gap (r²SCAN0): 4.77 eV, indirect, from a point near k = (0, 0.19, 0.4) to Γ. The least direct gap is 4.83 eV, at Γ. On this structure r²SCAN's gap is 2.75 eV, and its least direct gap is 2.81 eV. Here k is in the reciprocal axes of the conventional cell. r²SCAN0 is meant for wide gaps. In our tests, those that it put under 5 eV were 0.8 eV too wide on average."]}, "run_times": {"this_calculation": ["r²SCAN single point, 2 runs (28 atoms): 6 s (24 k-points, spin-polarised) and 21 s (108 k-points) on 16 vCPUs (AMD EPYC).", "r²SCAN single point, 2 runs (28 atoms): 13 s (12 k-points) and 46 s (108 k-points) on 4 vCPUs.", "r²SCAN relaxation (28 atoms, 24 k-points, 4 steps): 37 s on 4 vCPUs (Intel Xeon Platinum 8175M).", "r²SCAN0 relaxation (28 atoms, 12 k-points, 6 steps): 57 s on 16 vCPUs (AMD EPYC).", "r²SCAN single point with band energies, 2 runs (28 atoms, 24 k-points): 8 s (bands at 37 k-points) and 13 s (bands at 71 k-points) on 16 vCPUs (AMD EPYC).", "r²SCAN single point with band energies (28 atoms, 24 k-points, bands at 10 k-points): 12 s on 4 vCPUs (AMD EPYC).", "r²SCAN0 single point with band energies (28 atoms, 24 k-points, bands at 3 k-points): 77 s on 16 vCPUs (Intel Xeon).", "Together these used 56 vCPU-minutes."]}}